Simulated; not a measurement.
{"formula": "Y5Co2Ir", "space_group": "I4/mcm", "property": "magnetic ground state among collinear orders", "method": {"name": "r²SCAN", "program": "dft", "known_error": "On metals of V to Ni other than oxides and halides in our tests, it told rightly whether a magnet has a net moment or is an antiferromagnet in 82 of 96, made strong magnets' net moments 14% too large on average, and gave moments to 13 of 22 that have no magnetic order. Its competing phases and elements may have used any of our builds. Put on one zero, their energies agreed within 0.13 meV per atom in nine of ten, but about one magnetic run in fifty ended in another state."}, "notes": ["The moments are spins alone, and a site's is that within a sphere whose radius is about 0.4 of its atom's shortest bond.", "A label such as Y2 counts that element's sites, in the structure's order.", "The values with spin–orbit coupling rest on a further run, with no atom moved and the spins started along c. All the others leave it out.", "r²SCAN puts the magnetic metals Cr, Fe and Co too low in energy beside many of their compounds, so one that has been made can seem unstable, most of all where that element is among its competing phases.", "Plain r²SCAN's moments in the antiferromagnetic metals that we tested were about right where the measured ones are large, but 1 to 2 μB too high where those are about 2 μB or less. Plain r²SCAN also gives moments, small or large, to many metals that have no magnetic order."], "caution": "Some of these results are doubtful; see the notes after them.", "structure": {"cell": {"a": 7.059, "c": 14.693}, "sites": [["Y", "4c", 0, 0, 0], ["Y", "16l", 0.1785, 0.6785, 0.1446], ["Co", "8h", 0.3919, 0.8919, 0], ["Ir", "4a", 0, 0, 0.25]], "relaxed_in": "r²SCAN", "starting_structure": "a calculated one from the Alexandria database"}, "values": {"magnetic_order": "antiferromagnetic", "kind_of_order_is_decided_in_this_method": true, "net_moment_μB_per_formula_unit": 0.0, "site_moments_μB": {"Y2": [0.14, -0.14, 0.02, -0.02], "Co": [1.2, -1.2, 1.13, -1.13]}, "with_spin_orbit": {"sizes_of_spin_moments_μB": {"Co": 1.15}}, "without_it_on_the_same_k_points": {"sizes_of_spin_moments_μB": {"Co": 1.16}}, "list_of_orders": [{"order": "the ground state's order (spins opposed in half of the Co–Co pairs at 4.06 Å and none at 7.50 Å)", "energy_meV_per_magnetic_atom": -3.5}, {"order": "spins opposed in none of the Co–Co pairs at 4.06 Å and all at 7.50 Å", "energy_meV_per_magnetic_atom": -2.5}, {"order": "spins opposed in half of the Co–Co pairs at 4.06 Å and all at 7.50 Å", "energy_meV_per_magnetic_atom": -1.4}, {"order": "parallel spins", "energy_meV_per_magnetic_atom": 0}]}, "ground_state": {"method": "r²SCAN", "program": "dft", "energy_above_hull_meV_per_atom": 49}, "notes_on_the_results": {"notes": ["By their coarse meshes of k-points, the list's energies can be several meV off.", "Spins are parallel out to 2.16 Å, and opposed in half of the Co–Co pairs at 4.06 Å and in all at 5.74 Å. The spins form (110) layers 1.1 to 2.8 Å apart, three up and three down.", "This is the lowest state found from ten collinear starts. The list's distances and energies, per Co, are from rougher runs with fewer k-points, on the structure relaxed from parallel spins. With the two compared states relaxed and with the full k-points, this state lies 4.8 meV per Co below parallel spins. The list leaves out further states, from +34 up.", "In its magnetic order, a distortion strains the crystal by up to 0.6%, which is averaged out in the structure that is given."]}}